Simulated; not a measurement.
{"film": "amorphous In₂O₃", "defect": "one added H", "series": "Added H atoms in amorphous In₂O₃, from site to site", "method": "Plane-wave PAW DFT in our DFT code, at the one k-point (¼, ¼, ¼) and at the film's own fixed lattice. r²SCAN found the structures, with the middle of a smooth cutoff at 330 eV in the searches and then at 540 eV. HSE06, DD-PBE0 and HISS are single points at those structures, at 510 eV. DD-PBE0 has 1/ε∞ = 0.243 of exact exchange, by the film's calculated ε∞, and HISS is a double range-separated hybrid. An even number of electrons was relaxed without spin, and then tested for a lower magnetic state in r²SCAN, but in the hybrids only at saddles with a narrow gap. \"HSE06, relaxed\" is no single point, but has each structure converged again in HSE06. At each charge DFT relaxed starting structures about the site, and for a full shell that stayed there a learned potential proposed more. The lowest form at the site was taken, which needn't be the lowest in the cell. Where hops were searched, it then settled, step by step, into any lower minimum that it reaches with its electrons kept, either over less than 0.2 eV or, if that minimum is no hop away, by a way no higher than its lowest hop. Values are for the settled form unless they say otherwise. H was searched throughout one sphere, of radius 3.5 Å about an O, so its forms lie at different places. At +1 it's a hydroxyl. At −1 it was searched as H⁻ on metal, and separately as a hydroxyl beside two electrons that metals trap within 4.2 Å of the H, and a level takes the lower of those in each method unless it says otherwise. That second search mostly began by drawing two metals together as the O between them made way. It had no learned potential, hops or settling, so how fast its form arises is unknown, and charge 0 wasn't started from it. A formation energy has the Fermi level at the conduction edge, counts O from ½O₂ and H from ½H₂ at rest, and has Kumagai and Oba's correction for a charge's images. A level (q/q′) is the Fermi level at which those charges tie. Levels are counted from the same method's conduction edge in the perfect cell, with its atoms at rest, so a negative one is in the gap and a positive one in the band. That edge is at Γ, from a 2×2×2 mesh. Electrons that spread over more than a quarter of the atoms are the band's, and give no value. Atoms' shares and charges, lengths and harmonic wavenumbers are r²SCAN's. A free energy adds the ideal gas and three modes for each atom that comes or goes, and no other change in the film's vibrations or edges. To see whether the glass itself had relaxed, each full shell's form was undone, with any missing O put back in the best of up to 25 holes. A form one hop away wasn't, and may include such a gain. It's the end of one of the lowest few hops, and others may end lower. In, Ga and Zn count as bonded to O within 2.65, 2.35 and 2.5 Å, and to H within 2.45, 2.2 and 2.25. A bond to O is broken or made if it passes that by 0.15 Å on both sides. Coordinates are in Å from the O, the vacant site, the H or the middle of two H.", "film's_making": "The film is modelled by 7 cubic, periodic and stoichiometric cells of 180 atoms, with no surface and no hydrogen of their own. A learned potential cooled each from a melt, at 30 K/ps from 1,900 to 700 K, at no pressure. Most compositions were cooled more slowly, but those like this one then tend to crystallise. 5 more of this film's cells were dropped for beginning to crystallise. r²SCAN relaxed the cells to zero pressure, though a cube keeps a shear stress of about 1 GPa, and aged them: it put a vacancy (neutral, and +2) or a proton at each O, or a hydride beside each metal atom, relaxed, undid that and relaxed again, and kept any form that was over 0.04 eV lower with no O–O or metal–metal bond. A wider search can still find lower ones. A sputtered or ALD film isn't made so, and its structure may differ.", "known_errors": "At 34 sites r²SCAN's search was repeated with twice the effort and another seed. Of their 60 forms, 49 kept their energy within 0.05 eV. Seven came out lower, by up to 0.4 eV (about 30% of r²SCAN's gap), and four higher, by up to 0.75. Forms in five compositions were relaxed again in cells eight times as large, in r²SCAN at the lower cutoff and with no new search. Some bare vacancies then gave their electrons to the band, and fell by 0.4 to 1.5 eV (30% of r²SCAN's gap or more), so the small cell can hold forms that a film wouldn't. They were all three neutral ones whose filled level lay within 0.3 eV of the conduction edge, three of 13 from there to 0.7, and seven of nine at +1 within 0.6, but none of 13 deeper forms. With electrons kept at the defect, 39 levels moved by 0.05 eV (root mean square; 4% of that gap), and 81 formation energies by 0.06, but 20 others, in which more than five atoms move over 0.5 Å, by 0.18 (15%). At the same structures, 16 r²SCAN levels differed in VASP by 0.04 eV, and 40 formation energies by 0.07 (root mean squares; 3 and 5% of the gap). From each method's conduction edge, 29 levels lay on average 0.57 eV higher in r²SCAN than in the RPA with G₀W₀'s edge, and 0.40 higher in HSE06 (19 and 14% of G₀W₀'s gap). DD-PBE0's and HISS's differed from the RPA's by 2 and 5% of it (root mean squares), though their gaps are 17% wider. Those tests were made before the hydroxyl was searched at −1. With about twice the starts its energy stayed within 0.05 eV at 17 of 24 sites, fell at six, by up to 0.3 eV (about 25% of r²SCAN's gap), and rose at one, by 0.4. A site then also starts from the whole cell's other minima, which lowered about one in eight, by a median of 0.3 eV and up to 1.2. Others may be missed by as much. In cells eight times as large, 20 forms with two electrons trapped beside one H were relaxed again too. Five of the nine whose filled level lay over r²SCAN's conduction edge or within 0.3 eV of it gave them to the band, but none of 11 deeper ones. With their electrons kept, their levels moved by 0.05 eV (root mean square; 3% of r²SCAN's gap). With the hydroxyl, 13 r²SCAN levels differed in VASP by 0.02 eV (2% of the gap), and 11 lay on average 0.57 eV over the RPA's, HSE06's 0.36 over, DD-PBE0's 0.04 under and HISS's 0.06 over (19, 12, 1 and 2% of G₀W₀'s gap). The correction for images puts its whole charge at the H, which by a model of two point charges lowers its level by about 0.02 eV.", "lab_check": "We found no measured thermodynamic level or formation energy of this defect in an amorphous film, so those and their trends with composition are unchecked. r²SCAN and HSE06 make H a shallow donor in crystalline ZnO, In₂O₃ and β-Ga₂O₃, as H or muonium is observed to be, while DD-PBE0 and HISS put its (+1/−1) level 0.3 eV under β-Ga₂O₃'s conduction edge. In dense amorphous InGaZnO₄ each method makes the lowest H⁺ stabler than the lowest H⁻ up to the conduction edge, in all eight cells, and in HSE06 no neutral atom was stable at any of 58 sites, as measured carriers and muons imply. A hydroxyl beside two trapped electrons, which was searched after that check, is stabler than the cell's lowest H⁺ at the edge in one of them in DD-PBE0 and HISS, and in none in r²SCAN or HSE06. With no bar set, H⁻'s filled level there (at the 50 or so sites where it stood out from the valence band) was on average 27% shallower in HSE06 than a measured state that grows with H but may be OH's, and 3 to 6% deeper in HISS and DD-PBE0. Five of hydrogen's harmonic wavenumbers in crystalline ZnO and In₂O₃ were 5.3% from measured ones in r²SCAN (root mean square, with the stretches' anharmonicity taken out), which just misses our bar of 5%. HSE06's gap of amorphous InGaZnO₄ is 21% under measured ones, and DD-PBE0's and HISS's are 8 to 9% over.", "cell": {"atoms": "In72 O108", "side_Å": 13.55, "film's_density_g/cm³": 6.77}, "site": "cell 2, site 161, an O that was chosen at random, apart from its cell's others", "cell's_gap_eV": {"r²SCAN": 1.09, "HSE06": 2.04, "DD-PBE0": 2.66, "HISS": 2.96, "HSE06, relaxed": 2.1}, "calculated_static_permittivity_in_the_correction": 15.9, "charges": [{"charge": "+1", "starting_structures": "54, of which 8 went to another place or bonding", "hydrogen_is": "a hydroxyl", "hydrogen": [{"nearest_O_Å": 0.978, "next_O_Å": 2.22, "between_those_O_Å": 3.18, "nearest_O's_metals": "In at 2.27 Å (6 O), In at 2.33 Å (6 O)", "Bader_charge_e": 0.58}], "from_the_chosen_site_Å": 3.04, "film's_change": {"furthest_move": "In by 0.47 Å", "bonds_made": "2 In–O"}, "atoms_within_3.5_Å_xyz": "H 0.00 0.00 0.00; O 0.56 0.02 0.80; O -1.27 0.51 -1.75; In -1.17 -0.44 2.29; In 1.67 -1.94 1.09; O -2.62 -0.55 0.83; O 1.76 0.32 -2.25; In 2.71 0.99 -0.40; O 0.78 -2.83 -0.67; O -0.45 -2.49 1.91; In -2.98 1.02 -0.48; In 1.62 -1.78 -2.25; In 0.17 1.62 -2.89; O -1.97 2.69 0.33; O 1.50 2.99 -0.42; O 3.20 -1.14 -0.24", "H's_wavenumbers_cm⁻¹": [3534, 958, 787], "formation_energy_eV": {"r²SCAN": -1.77, "HSE06": -1.67, "DD-PBE0": -1.39, "HISS": -1.33, "HSE06, relaxed": -1.64}, "of_which_the_images'_correction_in_r²SCAN_eV": 0.08, "to_add_for_a_free_energy_eV": {"for its H, against 0.05 bar of H₂": {"100 °C": 0.44}}}, {"charge": "0", "searched_without": "any start from the hydroxyl beside trapped electrons, which with one electron may be a form too, and the lowest", "starting_structures": "2, of which 2 gave electrons to the conduction band", "no_form": "r²SCAN found none here, and the hybrids weren't tried."}, {"charge": "−1", "searched_as": "H⁻ on metal", "starting_structures": "45, of which 5 went to another place or bonding and 21 gave electrons to the conduction band", "hydrogen_is": "H on metal", "hydrogen": [{"nearest_O_Å": 2.602, "its_metals": "In at 1.89 Å (5 O), In at 2.04 Å (5 O)", "Bader_charge_e": -0.46}], "from_the_chosen_site_Å": 2.41, "film's_change": {"furthest_move": "O by 1.39 Å", "move_over_0.5_Å": "1 O", "bonds_broken": "1 In–O", "bonds_made": "1 In–O"}, "atoms_within_3.5_Å_xyz": "H 0.00 0.00 0.00; In -0.99 -1.05 1.22; In -0.91 1.80 -0.27; O 0.11 1.60 -2.05; O -2.02 1.01 1.30; O 1.07 -1.69 -1.74; O 2.35 -0.82 1.12; O -2.14 -1.69 -0.43; In -0.96 -1.83 -2.07; O 0.54 2.51 1.59; O -0.15 -0.26 3.04; O 0.40 -2.65 1.51; In 2.15 1.17 -1.90; In 1.80 -2.58 -0.03", "H's_wavenumbers_cm⁻¹": [1318, 1000, 604], "highest_filled_Kohn–Sham_level_with_over_8%_on_H,_where_near_or_over_the_valence_edge_eV": {"r²SCAN": -0.78, "HSE06": -1.58, "DD-PBE0": -2.2, "HISS": -2.38, "HSE06, relaxed": -1.62}, "formation_energy_eV": {"r²SCAN": 1.58, "HSE06": 1.56, "DD-PBE0": 1.28, "HISS": 1.27, "HSE06, relaxed": 1.53}, "of_which_the_images'_correction_in_r²SCAN_eV": 0.06, "to_add_for_a_free_energy_eV": {"for its H, against 0.05 bar of H₂": {"100 °C": 0.3, "250 °C": 0.42}}}, {"charge": "−1", "searched_as": "a hydroxyl beside two trapped electrons", "starting_structures": "92, of which 71 gave electrons to the conduction band, 3 went to another place or bonding and 2 trapped their charge elsewhere in the film", "hydrogen_is": "a hydroxyl", "hydrogen": [{"nearest_O_Å": 0.985, "next_O_Å": 2.04, "between_those_O_Å": 3.01, "nearest_O's_metals": "In at 2.24 Å (6 O), In at 2.27 Å (6 O)", "Bader_charge_e": 0.59}], "trapped_electrons": {"of_the_highest_filled_level": "In with 4 O has 17% (and gains 0.54 e), In with 4 O has 16% (and gains 0.44 e)", "closest_of_those_metals": "In–In at 2.87 Å, against 3.38 in the perfect film"}, "from_the_chosen_site_Å": 2.92, "film's_change": {"furthest_move": "O by 2.33 Å", "move_over_0.5_Å": "7 O and 4 In", "bonds_broken": "7 In–O", "bonds_made": "9 In–O"}, "atoms_within_3.5_Å_xyz": "H 0.00 0.00 0.00; O 0.47 0.12 0.86; O -0.58 -0.19 -1.95; In -1.24 -0.29 2.28; In 1.62 -1.78 1.17; O 0.69 -2.63 -0.62; O -2.70 -0.33 0.73; O 2.03 0.41 -2.11; In 2.77 1.13 -0.25; O -0.57 -2.34 1.95; In 1.12 -1.62 -2.42; In 0.31 1.50 -2.83; O 3.24 -0.94 0.11; O 1.50 3.15 -0.24", "H's_wavenumbers_cm⁻¹": [3386, 1015, 907], "trapped_electrons'_Kohn–Sham_level_eV": {"r²SCAN": 0.0, "HSE06": -0.45, "DD-PBE0": -1.04, "HISS": -0.9, "HSE06, relaxed": -0.59}, "formation_energy_eV": {"r²SCAN": 0.77, "HSE06": 0.77, "DD-PBE0": 0.48, "HISS": 0.77, "HSE06, relaxed": 0.72}, "of_which_the_images'_correction_in_r²SCAN_eV": 0.07, "relaxed_at_+1,_in_r²SCAN_at_the_lower_cutoff": {"over_the_form_given_at_+1_eV": 1.24, "film's_furthest_atom_from_its_first_place_Å": 2.03}}], "level_(+1/−1)_from_the_conduction_edge_eV": {"r²SCAN": 1.27, "HSE06": 1.22, "DD-PBE0": 0.94, "HISS": 1.05, "HSE06, relaxed": 1.18}, "that_level_with_each_form_at_−1_eV": {"searched as H⁻ on metal": {"r²SCAN": 1.68, "HSE06": 1.61, "DD-PBE0": 1.34, "HISS": 1.3, "HSE06, relaxed": 1.59}, "searched as a hydroxyl beside two trapped electrons": {"r²SCAN": 1.27, "HSE06": 1.22, "DD-PBE0": 0.94, "HISS": 1.05, "HSE06, relaxed": 1.18}}, "stable_charge_at_the_conduction_edge,_before_any_hop": {"r²SCAN": "+1", "HSE06": "+1", "DD-PBE0": "+1", "HISS": "+1", "HSE06, relaxed": "+1"}, "those_methods_agree_on_it": true, "notes": ["In the second form at −1, in r²SCAN, the highest filled level lies over the conduction edge or within 0.3 eV of it, so in a larger cell the band may take its electrons.", "In the second form at −1, the film doesn't go back once the defect is undone, but in r²SCAN stays 1.31 eV over where it began."], "note_on_the_runs": "A run of rough relaxations has up to four, with the time of all and the steps of the longest.", "run_times": ["rough r²SCAN relaxations of a search, in our DFT code, 31 runs (180 to 181 atoms): 54 to 646 s each on 8 vCPUs (AMD EPYC).", "relaxations with a learned potential, and not DFT, 2 runs (181 atoms): 9 to 10 s each on one shared H100.", "r²SCAN relaxation and single point, in our DFT code, 5 runs (180 to 181 atoms): 180 to 932 s each on 8 vCPUs (AMD EPYC, Intel Xeon).", "single points in HSE06, DD-PBE0, HISS, with the search for lower states, in our DFT code, 3 runs (180 to 181 atoms): 42 to 45 s each on one H200.", "HSE06 relaxation and single point, in our DFT code, 3 runs (180 to 181 atoms): 24 to 28 s each on one H200.", "r²SCAN force constants by finite differences, in our DFT code, 3 runs (181 atoms): 218 to 903 s each on 8 vCPUs (AMD EPYC, Intel Xeon).", "the molecule H₂ in each method, in our DFT code (2 atoms): 69 s on one H200.", "rough r²SCAN relaxations of a search, in our DFT code, 26 runs (180 to 181 atoms): 206 to 3,068 s each on 4 vCPUs (AMD EPYC, Intel Xeon).", "single points in HSE06, DD-PBE0, HISS, with the search for lower states, in our DFT code (181 atoms): 43 s on one H100.", "HSE06 relaxation and single point, in our DFT code (181 atoms): 44 s on one H100.", "single points in r²SCAN, HSE06, DD-PBE0, HISS, with the search for lower states, in our DFT code (180 atoms): 145 s on one H200.", "single points in HSE06, with the search for lower states, in our DFT code (180 atoms): 43 s on one H200."]}